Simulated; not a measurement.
{"formula": "Pd8Zn2Se", "space_group": "P4/mmm", "property": "optical response and colour of a metal", "method": {"name": "r²SCAN", "program": "dft", "known_error": "In our tests on 21 metals, its reflectance near 633 nm missed the measured one by 4 percentage points in the median, but by 19 to 28 in copper, TiN and AuAl₂, and in an earlier test by 38 in VN."}, "notes": ["The spectrum is that of independent particles, without local fields or spin–orbit coupling. The free electrons' damping isn't calculated, but taken as 0.1 eV. The transitions between bands are smeared by 0.1 eV, and their lifetimes, which would smooth peaks and dips, are left out.", "A reflectance is a flat surface's at normal incidence, and the colour is that of its mirror reflection in daylight. They and ε are means over polarisations. The film is free-standing and has that mean ε, and the sunlight is AM1.5G. The sphere is far smaller than the wavelength, and a value for a range is a mean over photon energy.", "The lowest plasmon is taken as the first energy at which ε₁ rises through zero with an ε₂ under 2, or under 5 if that zero is sharp."], "values": {"unscreened_plasma_energy_of_free_electrons_eV": 4.22, "polarisation_of_plasmon_and_onset": "none, as they are those of the mean ε", "lowest_plasmon_eV": null, "interband_onset_eV": null, "reflectance_percent": {"450 nm": 60, "550 nm": 63, "633 nm": 64, "650 nm": 65}, "permittivity_at_633_nm": {"ε1": -10, "ε2": 21}, "interband_ε2": {"0.5 eV": 60, "0.75 eV": 44, "1 eV": 44, "1.25 eV": 44, "1.5 eV": 37, "2 eV": 20, "3 eV": 9.8, "5 eV": 4.8}, "plasmonic_quality_−ε1/ε2_at_633_nm": 0.49, "colour_CIELAB": {"L*": 83, "a*": 0, "b*": 3, "C*": 3}, "sunlight_absorbed_by_an_opaque_piece_percent": 34, "daylight_through_a_10_nm_film_percent": 23, "width_of_hyperbolic_range_eV": 0.0, "absorption_of_a_small_sphere_in_water_um2_per_um3": {"400 to 700 nm": 18, "700 to 1350 nm": 3.7}, "mean_interband_ε2_from_800_to_2500_nm": 45}, "structure": {"cell": {"a": 3.905, "c": 11.001}, "sites": [["Pd", "2e", 0, 0.5, 0.5], ["Pd", "2g", 0, 0, 0.3231], ["Pd", "4i", 0, 0.5, 0.1487], ["Zn", "2h", 0.5, 0.5, 0.3265], ["Se", "1a", 0, 0, 0]], "relaxed_in": "r²SCAN", "starting_structure": "a calculated one from the Open Quantum Materials Database"}, "ground_state": {"method": "r²SCAN", "program": "dft", "energy_above_hull_meV_per_atom": 24, "magnetic_order": "none"}, "notes_on_the_results": {"notes": ["The free electrons' plasma energy is 4.22 eV (4.2 across c and 4.3 along c). The mean ε₁ first rises through zero at 6.28 eV, but with an ε₂ of 3.8 that is too damped to count as a plasmon. With such a loss a zero counts only if its width is under a fifth of its energy, and this one's width is 4.86 eV. The mean ε has no plasmon up to 24 eV.", "The mean ε₂ of the transitions between bands is already over 1 at 0.3 eV, the lowest energy that is looked at, so no onset is given.", "At 633 nm, depending on the polarisation, it reflects 62% across c and 70% along c, a contrast of 8 points.", "The absorption of a small sphere of it in water has no strong, clear peak between 0.5 and 5 eV, but rises to 89 μm² per μm³ by 5 eV. The sphere's plasmon needs ε₁ near −3.5 and a small ε₂.", "From 0.93 eV to 1.22 eV, ε₁ is negative for one polarisation and positive for another, and that is the widest of several such stretches. But to count as hyperbolic it has to be larger in size than ε₂ in both, and no such range is 0.05 eV wide. Within that stretch it comes nearest at 0.99 eV, where ε is −7.6 + 49i across c and 6.9 + 39i along c."]}, "run_times": {"this_property": ["r²SCAN single point with independent-particle optics (11 atoms, 384 k-points, 192-point k-mesh for the optics, 185 bands, k·p interpolation between the k-points): 2.2 min on 4 vCPUs (AMD EPYC)."]}}